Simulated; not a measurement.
{"material": "amorphous SiO₂/largely crystalline HfO₂ with an oxide layer of 75% B and 25% Li", "family": "dipole layers between amorphous silica and largely crystalline hafnia", "design": {"dopant": "Li", "codopant": "B", "share": 75}, "added_cations_1e14_per_cm2": {"B": 5.44, "Li": 1.81}, "method": "Learned potentials made this structure. NEP89 quenched the two films, and PET-MAD relaxed them, and then, with every mass set to 25 u, melted the middle of the stack at 5000 K, held it at 3200 K for 4.5 ps, cooled it to 1400 K in 9 ps and then to 100 K, and relaxed it. r²SCAN at 500 eV (PAW, Γ point, dipole correction) then relaxed it for up to 12 steps, towards 0.12 eV/Å. Atoms tagged 0 stayed where the potentials put them, and those tagged 2 moved as one body. The undoped stacks' and crystalline oxides' values were calculated beforehand in the DFT code, with the same PAW files. A threshold shift is the vacuum step of a blank, which is the same stack with a layer of HfO₂, less this stack's.", "check_against_measurements": "This method missed its check: for six elements, differences between mean shifts were 0.32 V off, where 0.25 was allowed and predicting no change gives 0.44. That supports a large change's direction, and not its size. The other quantities are unchecked. No measured shift was compared for B. No measured shift was compared for Li.", "limits": "There is no silicon channel, gate metal or fixed charge, and the layer was put at the interface by hand. The potentials have no explicit long-range electrostatics. PET-MAD's energies favour large dipoles more than r²SCAN's do, so it probably exaggerates differences between layers. The slab's free faces can set its gap. The melt's height is fixed by an assumed volume for each oxide, which the added thickness mostly repeats.", "note": "This is one small glass. Its step scatters from glass to glass by 0.6 to 1.2 V, depending on the layer, so only the mean of many is a prediction. A state's shares are as the DFT code divides it among the atoms, and another division would give other shares.", "zero_of_the_shifts": "The blank only adds HfO₂ to HfO₂, which should shift nothing, yet its vacuum step lies 0.26 ± 0.05 V from that of the stack with no layer, for an unknown cause. So the zero of these shifts is unsure by about that much, and those from the blank were mostly more negative than the measured ones.", "threshold_shift_of_all_cells_V": {"mean": -0.619, "standard_error": 0.096, "cells": 128, "mean_from_the_stack_with_no_layer": -0.355}, "r2SCAN": {"vacuum_step_hafnia_less_silica_eV": -0.981, "slab_gap_eV": 4.525, "highest_filled_state_shares": {"O": 0.95, "Si": 0.0, "Hf": 0.05, "Li": 0.0, "B": 0.0}, "lowest_empty_state_shares": {"O": 0.39, "Si": 0.0, "Hf": 0.61, "Li": 0.0, "B": 0.0}, "threshold_shift_V": -0.074, "largest_force_left_eV_per_angstrom": 0.06, "dopants": {"B": {"effective_coordination_number": 2.98, "oxygen_bond_angstrom": 1.377, "share_of_its_oxygens_on_Si": 0.12, "share_of_its_oxygens_on_Hf": 0.82}, "Li": {"effective_coordination_number": 3.31, "oxygen_bond_angstrom": 2.004, "share_of_its_oxygens_on_Si": 0.0, "share_of_its_oxygens_on_Hf": 1.0}}, "Si_O_Si_bridges": 47, "oxygens_on_one_Si": 2, "O_O_bonds": 0}, "structure_from_the_learned_potentials": {"cell_angstrom": [10.5, 10.5, 28.0], "elements": "O Si O O O Si Si Si Si O O Si O O Si O O Si O O O Si O O O O O Si Si Si O O O O O Si O Si O Si O O O Si Si O O O Si Si O O Si O Si O O O O O O Si O O Si O O O O O O Si Hf O O Hf O Hf O Hf O O Hf O Hf O O O O O Hf Hf Hf O O Hf O O O Hf O Hf O Hf O O O O Hf Hf Hf Hf O Hf O O O Hf O O O O O Hf O Hf O O O O Hf O O O O Hf O O O O O Hf O O O Li O O B O B O O B O B O O B Li O B", "tags": "000101101000011110101101111000110100010111000001100111101000011001010111222211211122221111112221221122221111221112222112212122111112211121222211111111111111111111", "positions_angstrom": [[9.705, 2.914, 5.121], [5.353, 4.503, 6.532], [2.316, 9.972, 5.646], [6.187, 3.549, 10.391], [0.91, 6.389, 7.461], [9.04, 5.948, 11.911], [5.145, 10.403, 11.554], [0.956, 6.766, 5.862], [1.349, 7.117, 11.477], [6.154, 0.969, 7.727], [7.594, 1.298, 5.559], [10.492, 2.656, 8.271], [0.578, 3.699, 7.176], [7.472, 8.592, 9.977], [4.853, 2.67, 10.717], [1.403, 7.249, 9.845], [2.315, 10.154, 10.049], [9.18, 1.547, 5.898], [5.28, 10.116, 9.952], [6.654, 5.392, 6.152], [1.193, 3.733, 11.525], [2.361, 9.918, 11.658], [1.204, 1.643, 8.649], [1.973, 0.789, 12.428], [7.926, 6.374, 12.985], [5.138, 1.504, 11.817], [9.127, 4.331, 11.91], [7.882, 5.614, 7.158], [3.874, 9.891, 6.182], [2.011, 6.292, 8.647], [0.009, 6.561, 12.17], [6.276, 6.214, 9.763], [5.508, 2.968, 6.015], [2.51, 6.001, 11.789], [10.183, 0.298, 5.548], [0.75, 9.684, 6.111], [4.953, 0.424, 5.48], [7.621, 7.097, 9.454], [9.308, 1.839, 7.496], [2.457, 4.575, 10.994], [10.318, 10.452, 10.013], [3.776, 3.72, 11.269], [0.666, 5.363, 5.039], [6.073, 1.426, 6.162], [3.725, 6.947, 6.344], [9.153, 5.271, 6.313], [5.13, 4.514, 8.153], [2.273, 4.87, 9.389], [10.169, 3.314, 11.247], [10.303, 4.247, 5.854], [4.221, 5.457, 5.887], [9.927, 3.277, 9.64], [1.096, 0.083, 9.054], [7.863, 0.62, 10.588], [6.307, 4.669, 9.246], [3.804, 10.355, 7.746], [9.912, 1.841, 11.879], [2.442, 7.147, 5.408], [4.506, 8.368, 6.107], [0.769, 9.697, 7.744], [0.193, 8.203, 5.645], [7.606, 9.604, 11.201], [1.318, 0.545, 14.688], [7.91, 7.113, 7.808], [4.909, 0.551, 8.696], [1.55, 8.6, 12.099], [7.689, 4.542, 8.379], [4.337, 1.926, 9.368], [3.37, 6.848, 7.941], [2.725, 7.9, 15.08], [8.759, 6.419, 10.375], [9.39, 0.511, 11.178], [0.987, 6.5, 22.522], [0.978, 2.498, 20.954], [0.986, 5.023, 21.138], [4.484, 1.246, 22.535], [2.686, 3.592, 19.269], [10.154, 1.7, 15.564], [2.736, 5.35, 22.955], [0.956, 7.783, 18.628], [9.936, 10.207, 16.25], [2.119, 4.658, 15.122], [6.234, 3.909, 21.428], [6.236, 0.098, 22.961], [0.983, 1.243, 22.534], [7.982, 10.277, 21.14], [9.619, 9.11, 19.187], [2.816, 1.007, 18.47], [2.85, 9.168, 19.318], [0.309, 3.194, 14.414], [6.438, 10.101, 17.693], [4.55, 7.614, 18.575], [7.985, 6.499, 22.525], [4.481, 7.747, 20.947], [0.984, 10.278, 21.133], [1.038, 2.413, 18.835], [2.733, 2.54, 22.909], [7.98, 2.499, 20.949], [8.267, 0.518, 18.486], [8.421, 9.217, 15.128], [6.237, 7.789, 22.902], [7.984, 1.248, 22.533], [4.486, 10.274, 21.146], [2.734, 3.908, 21.433], [9.71, 3.444, 19.267], [6.172, 3.662, 19.371], [6.309, 8.867, 19.336], [6.715, 0.211, 15.754], [6.234, 9.161, 21.43], [9.734, 9.164, 21.419], [6.138, 5.119, 16.819], [1.032, 9.037, 15.479], [6.991, 7.884, 14.552], [4.485, 6.494, 22.53], [2.728, 7.792, 22.9], [9.727, 2.544, 22.911], [7.98, 7.749, 20.94], [2.554, 6.284, 16.18], [2.658, 6.709, 18.368], [9.736, 5.354, 22.952], [4.484, 5.023, 21.139], [6.786, 5.564, 14.978], [9.735, 7.794, 22.89], [4.451, 2.677, 18.736], [4.481, 2.495, 20.95], [2.733, 9.16, 21.425], [4.791, 3.706, 17.083], [0.064, 0.718, 18.922], [9.779, 6.586, 18.768], [2.497, 2.523, 14.013], [7.831, 2.694, 18.636], [9.736, 0.1, 22.95], [6.235, 5.348, 22.953], [7.866, 4.369, 17.517], [6.38, 9.621, 12.238], [8.023, 7.514, 18.818], [2.73, 0.097, 22.954], [7.852, 8.574, 17.099], [7.984, 5.026, 21.137], [0.987, 7.748, 20.936], [6.232, 2.54, 22.904], [9.733, 3.911, 21.434], [4.761, 9.073, 17.265], [0.506, 2.715, 16.996], [6.304, 6.453, 18.46], [4.793, 8.148, 15.464], [8.481, 0.792, 14.401], [4.53, 6.51, 16.665], [7.23, 6.582, 14.182], [9.021, 9.636, 12.056], [2.499, 10.166, 18.375], [8.167, 2.101, 16.313], [5.936, 1.373, 18.353], [7.668, 1.156, 15.462], [1.675, 9.547, 17.459], [1.953, 1.3, 13.702], [3.872, 9.637, 12.134], [0.788, 7.245, 16.68], [9.48, 10.471, 18.774], [9.63, 4.864, 17.94], [10.01, 8.328, 14.485], [1.638, 3.514, 14.532]]}, "structure_after_r2SCAN": {"cell_angstrom": [10.5, 10.5, 28.0], "elements": "O Si O O O Si Si Si Si O O Si O O Si O O Si O O O Si O O O O O Si Si Si O O O O O Si O Si O Si O O O Si Si O O O Si Si O O Si O Si O O O O O O Si O O Si O O O O O O Si Hf O O Hf O Hf O Hf O O Hf O Hf O O O O O Hf Hf Hf O O Hf O O O Hf O Hf O Hf O O O O Hf Hf Hf Hf O Hf O O O Hf O O O O O Hf O Hf O O O O Hf O O O O Hf O O O O O Hf O O O Li O O B O B O O B O B O O B Li O B", "tags": "000101101000011110101101111000110100010111000001100111101000011001010111222211211122221111112221221122221111221112222112212122111112211121222211111111111111111111", "positions_angstrom": [[9.705, 2.914, 5.121], [5.353, 4.503, 6.532], [2.316, 9.972, 5.646], [6.187, 3.532, 10.382], [0.91, 6.389, 7.461], [9.06, 5.952, 11.848], [5.147, 10.403, 11.545], [0.956, 6.766, 5.862], [1.364, 7.12, 11.46], [6.154, 0.969, 7.727], [7.594, 1.298, 5.559], [10.492, 2.656, 8.271], [0.578, 3.699, 7.176], [7.475, 8.563, 10.007], [4.847, 2.668, 10.711], [1.415, 7.261, 9.832], [2.347, 10.118, 9.995], [9.18, 1.547, 5.898], [5.297, 10.114, 9.945], [6.654, 5.392, 6.152], [1.196, 3.743, 11.506], [2.378, 9.907, 11.604], [1.204, 1.643, 8.649], [1.996, 0.808, 12.308], [7.909, 6.434, 12.844], [5.124, 1.501, 11.809], [9.126, 4.337, 11.893], [7.882, 5.614, 7.158], [3.874, 9.891, 6.182], [2.011, 6.292, 8.647], [0.028, 6.549, 12.136], [6.299, 6.197, 9.78], [5.508, 2.968, 6.015], [2.532, 6.01, 11.765], [10.183, 0.298, 5.548], [0.75, 9.684, 6.111], [4.953, 0.424, 5.48], [7.638, 7.083, 9.45], [9.308, 1.839, 7.496], [2.461, 4.581, 10.981], [10.356, 10.436, 10.035], [3.78, 3.729, 11.255], [0.666, 5.363, 5.039], [6.073, 1.426, 6.162], [3.725, 6.947, 6.344], [9.153, 5.271, 6.313], [5.13, 4.514, 8.153], [2.268, 4.868, 9.377], [10.172, 3.318, 11.241], [10.303, 4.247, 5.854], [4.221, 5.457, 5.887], [9.928, 3.282, 9.633], [1.109, 0.08, 9.047], [7.887, 0.609, 10.555], [6.31, 4.659, 9.246], [3.804, 10.355, 7.746], [9.916, 1.843, 11.864], [2.442, 7.147, 5.408], [4.506, 8.368, 6.107], [0.769, 9.697, 7.744], [0.193, 8.203, 5.645], [7.613, 9.609, 11.194], [1.353, 0.532, 14.557], [7.91, 7.113, 7.808], [4.909, 0.551, 8.696], [1.556, 8.606, 12.083], [7.689, 4.542, 8.379], [4.326, 1.919, 9.366], [3.37, 6.848, 7.941], [2.766, 7.903, 14.937], [8.821, 6.397, 10.299], [9.403, 0.51, 11.17], [1.044, 6.395, 22.358], [1.036, 2.393, 20.79], [1.044, 4.918, 20.975], [4.542, 1.141, 22.371], [2.742, 3.512, 19.107], [10.178, 1.682, 15.42], [2.794, 5.244, 22.791], [1.004, 7.722, 18.471], [9.962, 10.19, 16.094], [2.131, 4.664, 14.961], [6.292, 3.804, 21.264], [6.294, -0.007, 22.797], [1.041, 1.138, 22.37], [8.04, 10.172, 20.976], [9.67, 9.034, 19.022], [2.881, 0.933, 18.304], [2.904, 9.096, 19.15], [0.33, 3.18, 14.273], [6.492, 10.035, 17.564], [4.607, 7.544, 18.405], [8.043, 6.394, 22.361], [4.539, 7.642, 20.783], [1.042, 10.173, 20.969], [1.089, 2.336, 18.681], [2.791, 2.435, 22.745], [8.038, 2.394, 20.785], [8.326, 0.444, 18.339], [8.433, 9.199, 14.986], [6.295, 7.684, 22.738], [8.042, 1.143, 22.369], [4.543, 10.169, 20.982], [2.792, 3.803, 21.269], [9.768, 3.362, 19.108], [6.221, 3.596, 19.204], [6.364, 8.782, 19.176], [6.754, 0.177, 15.631], [6.292, 9.056, 21.266], [9.792, 9.059, 21.255], [6.179, 5.06, 16.659], [1.05, 9.005, 15.335], [6.965, 7.884, 14.436], [4.543, 6.389, 22.366], [2.786, 7.687, 22.736], [9.785, 2.439, 22.747], [8.038, 7.644, 20.776], [2.588, 6.277, 16.015], [2.698, 6.651, 18.189], [9.794, 5.249, 22.789], [4.542, 4.918, 20.976], [6.821, 5.543, 14.824], [9.793, 7.69, 22.726], [4.508, 2.607, 18.567], [4.539, 2.39, 20.786], [2.791, 9.055, 21.261], [4.868, 3.617, 16.906], [0.134, 0.632, 18.751], [9.838, 6.513, 18.594], [2.527, 2.522, 13.903], [7.877, 2.639, 18.457], [9.794, -0.005, 22.786], [6.293, 5.243, 22.789], [7.918, 4.343, 17.371], [6.394, 9.654, 12.234], [8.085, 7.428, 18.654], [2.788, -0.008, 22.79], [7.913, 8.521, 16.943], [8.042, 4.922, 20.973], [1.045, 7.644, 20.772], [6.289, 2.435, 22.74], [9.791, 3.806, 21.27], [4.817, 9.013, 17.111], [0.527, 2.69, 16.854], [6.355, 6.39, 18.289], [4.823, 8.111, 15.307], [8.497, 0.82, 14.28], [4.571, 6.45, 16.501], [7.224, 6.591, 14.053], [9.022, 9.646, 12.058], [2.554, 10.101, 18.213], [8.177, 2.078, 16.224], [5.996, 1.304, 18.216], [7.689, 1.14, 15.356], [1.725, 9.499, 17.294], [1.984, 1.303, 13.59], [3.879, 9.62, 12.11], [0.821, 7.219, 16.517], [9.54, 10.397, 18.609], [9.706, 4.78, 17.75], [10.012, 8.282, 14.371], [1.658, 3.511, 14.396]]}, "run_times": ["melt and quench of 2 cells with the learned potential PET-MAD, 64 runs (162 atoms): 2,270 to 5,914 s each on 4 vCPUs (AMD EPYC, Intel Xeon).", "r²SCAN relaxation, 128 runs (162 atoms): 100 to 643 s each on 16 vCPUs (AMD EPYC, Intel Xeon).", "HSE06 single point, 4 runs (162 atoms): 391 to 588 s each on 16 vCPUs (AMD EPYC)."]}